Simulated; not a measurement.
{"formula": "TlCl", "space_group": "Pm-3m", "property": "the elastic constants, and the bulk, shear and Young's moduli, in a hybrid", "method": {"name": "small strains in a hybrid, starting from the crystal as relaxed in r²SCANh", "program": "dft", "run_in": "r²SCANh", "as_run": ["The DFT code strained the relaxed crystal in r²SCANh. Its stresses are corrected for a coarse k-mesh by runs of r²SCAN."], "in_general": "The crystal is strained slightly along each independent direction, in the hybrid that relaxed it and its own magnetic order. Each cell's atoms are relaxed on a coarse k-mesh, and r²SCAN's change of stress on a fine one corrects for that, except in a magnetic or correlated insulator, or where a strain nearly closes r²SCAN's gap. The moduli are Hill's means at 0 K. The DFT code relaxes the crystal and each strained cell's atoms, and gives the stresses. Our own scripts combine them and fit the constants."}, "notes": ["The DFT code strained the relaxed crystal in r²SCANh. Its stresses are corrected for a coarse k-mesh by runs of r²SCAN."], "structure": {"cell": {"a": 3.839}, "sites": [["Tl", "1a", 0, 0, 0], ["Cl", "1b", 0.5, 0.5, 0.5]], "relaxed_in": "r²SCANh", "starting_structure": "a measured one from the Crystallography Open Database"}, "values": {"bulk_modulus_in_GPa": 28, "shear_modulus_in_GPa": 11, "Young's_modulus_in_GPa": 30}, "notes_on_the_results": {"notes": ["Elastic constants in GPa (atoms relaxed under strains of about 1%): C₁₁ = 47.5, C₁₂ = 18.4, C₄₄ = 9.5.", "A polycrystal, by Hill's mean: bulk modulus 28.1 GPa, shear modulus 11.2 GPa, Young's modulus 29.8 GPa, Poisson's ratio 0.32.", "Held at the hybrid's lattice and not its own, and with its atoms relaxed, r²SCAN gives a bulk modulus of 28.1 GPa and a shear modulus of 11.2 GPa."]}, "run_times": {"this_calculation": ["r²SCAN relaxation in a fixed cell for the elastic constants, 3 runs (2 atoms, 500 k-points, 1 step): 3 to 6 s each on 4 vCPUs, summing to 12 s.", "r²SCANh relaxation in a fixed cell for the elastic constants, 2 runs (2 atoms, 5×5×5 k-mesh, 1 step): 16 to 20 s each on 16 vCPUs (AMD EPYC).", "r²SCAN single point for the elastic constants, 4 runs (2 atoms): from 1 s (5×5×5 k-mesh) to 2 s (500 k-points) on 4 vCPUs (AMD EPYC), summing to 6 s.", "Together these used 11 vCPU-minutes."]}}